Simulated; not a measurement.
{"formula": "Hf2N2Se", "space_group": "P-3m1", "property": "elastic stiffness", "method": {"name": "r²SCAN, from the stresses under strains of about 1% with the atoms relaxed, at 0 K", "program": "dft", "known_error": "In our tests of r²SCAN on semiconductors and insulators without moments, the bulk modulus was typically 6% from the measured one (167 crystals), and the shear modulus 4%, mostly too high (57)."}, "notes": ["The constants are the independent ones, in Voigt's notation, with x along a and y in the plane of a and b.", "The first three moduli are a polycrystal's, as Hill's means of Reuss's and Voigt's bounds, and they give the sound speeds and the Debye temperature. The hydrostatic bulk modulus is a single crystal's, in the limit of zero pressure. The minimum conductivity is Cahill's estimate of what vibrations alone would carry in the same solid fully disordered, at high temperature, and isn't the crystal's.", "An elastically stable crystal can still have unstable vibrations.", "The values leave out spin–orbit coupling."], "caution": "The crystal's structure or ground state is in some doubt; see the notes after the results.", "structure": {"cell": {"a": 3.611, "c": 6.631}, "sites": [["Hf", "2d", "1/3", "2/3", 0.3049], ["N", "2d", "1/3", "2/3", 0.6308], ["Se", "1a", 0, 0, 0]], "relaxed_in": "r²SCAN", "starting_structure": "a calculated one from the Materials Project"}, "values": {"bulk_modulus_GPa": 168, "shear_modulus_GPa": 88.1, "young_modulus_GPa": 225, "poisson_ratio": 0.28, "elastically_stable": true, "elastic_constants_GPa": {"C11": 291, "C12": 139, "C13": 94.0, "C33": 281, "C44": 98.6, "C14": 18.2}, "density_g_per_cm3": 10.3, "hydrostatic_bulk_modulus_GPa": 168, "bulk_modulus_bounds_GPa": [168, 169], "shear_modulus_bounds_GPa": [85.7, 90.5], "universal_anisotropy_index": 0.29, "bulk_over_shear_modulus": 1.91, "young_moduli_along_x_y_z_GPa": [209, 209, 240], "linear_compressibilities_along_x_y_z_per_TPa": [1.81, 1.81, 2.34], "longitudinal_sound_speed_km_per_s": 5.27, "transverse_sound_speed_km_per_s": 2.93, "mean_sound_speed_km_per_s": 3.26, "debye_temperature_K": 394, "minimum_lattice_thermal_conductivity_W_per_m_K": 1.0}, "ground_state": {"method": "r²SCAN", "program": "dft", "energy_above_hull_meV_per_atom": 14, "magnetic_order": "none"}, "notes_on_the_results": {"notes": ["The remaining notes are on the crystal's structure and ground state.", "The crystal lies 14 meV per atom above another structure of this formula, one built by analogy with a form of Zr₂N₂Se, in space group P6_3/mmc.", "At its size, the gap in r²SCAN is typically 20 to 40% too narrow, by our tests, and can be under half the real one."]}, "run_times": {"this_property": ["r²SCAN relaxation in a fixed cell for the elastic constants, 4 runs (5 atoms, 972 k-points, 4 steps): 14 to 19 s each on 16 vCPUs (AMD EPYC), summing to 64 s."]}}